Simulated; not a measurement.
{"formula": "C14H14CdN4O4", "space_group": "Iba2", "property": "Bader charges", "method": {"name": "r²SCAN+rVV10, with Bader's analysis of the density", "program": "our DFT code", "known_error": "In our tests on over 100 crystals, our DFT code's and VASP's mean charges of an element differed by 0.01 e in the median, and by about 0.3 e at most, in perchlorates, where our DFT code's match a calculation with all the electrons."}, "notes": ["Sites are numbered by element in the order of the structure's list, and are given only where an element's atoms differ by 0.05 e or more.", "A Bader charge is not an oxidation state: in a salt it's usually smaller, and in an alloy it also counts how the atoms share the space.", "Our own script averages the atoms' charges, and gives any maximum of the density on a bond between two like atoms of a non-metal or metalloid to those atoms.", "The remaining notes are on the crystal's structure and ground state.", "The gap in r²SCAN+rVV10 is typically 20 to 30% too narrow, by our tests."], "structure": {"cell": {"a": 11.687, "b": 17.653, "c": 6.847}, "sites": [["Cd", "4a", 0, 0, 0.0062], ["C", "8c", 0.0399, 0.2803, 0.0399], ["C", "8c", 0.0537, 0.3578, 0.0378], ["C", "8c", 0.0985, 0.1513, 0.1225], ["C", "8c", 0.122, 0.2328, 0.125], ["C", "8c", 0.1503, 0.3914, 0.1242], ["C", "8c", 0.2206, 0.2656, 0.2042], ["C", "8c", 0.2349, 0.3435, 0.2041], ["O", "8c", 0.0244, 0.1251, 0.0072], ["O", "8c", 0.128, 0.0305, 0.2576], ["N", "8c", 0.1571, 0.1056, 0.2419], ["N", "8c", 0.1601, 0.4686, 0.1359], ["H", "8c", -0.0112, 0.3933, 0.9712], ["H", "8c", 0.0357, 0.2551, 0.476], ["H", "8c", 0.1195, 0.4984, 0.0309], ["H", "8c", 0.1982, 0.1271, 0.3599], ["H", "8c", 0.1875, 0.1318, 0.7638], ["H", "8c", 0.2383, 0.4897, 0.1752], ["H", "8c", 0.2112, 0.2694, 0.7627]], "relaxed_in": "r²SCAN+rVV10", "starting_structure": "a measured one from the Crystallography Open Database"}, "values": {"mean_charges_e": {"Cd": 1.35, "C": 0.24, "O": -1.0, "N": -1.0, "H": 0.23}, "charges_of_unlike_sites_e": {"C1": -0.03, "C2": -0.03, "C3": 1.43, "C4": -0.02, "C5": 0.45, "C6": -0.05, "C7": -0.06, "O1": -1.24, "O2": -0.76, "N1": -0.72, "N2": -1.27, "H1": 0.04, "H2": 0.09, "H3": 0.41, "H4": 0.45, "H5": 0.07, "H6": 0.49, "H7": 0.06}, "mean_basin_volumes_Å3": {"Cd": 15.6, "C": 9.9, "O": 14.5, "N": 15.4, "H": 5.2}}, "ground_state": {"method": "r²SCAN+rVV10", "program": "our DFT code", "energy_above_hull_meV_per_atom": 239, "magnetic_order": "none"}, "run_times": {"this_property": ["Our DFT code, r²SCAN+rVV10 single point with Bader charges (74 atoms, 72 k-points): 68 s on 16 vCPUs (AMD EPYC)."]}}